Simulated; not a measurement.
{"material": "amorphous Zn₃₅Si₃₀W₂₀Sn₁₅ oxide", "nominal_atomic_percent": {"O": 64.91, "Si": 10.53, "Sn": 5.26, "W": 7.02, "Zn": 12.28}, "how_its_cells_were_made": "The learned potential PET-MAD-S 1.6 cooled 6 melts of about 99 atoms (starting temperature 3500 to 4300 K) at 77 to 95 K/ps, with its pressure corrected to DFT's, to 45% of their starting temperature, and then to 300 K in a few ps. VASP, in r²SCAN+rVV10 without spin, then relaxed each glass's atoms and volume at 0 K. Springs kept the hot anions from pairing. So fast a quench leaves more disorder than a real glass has, and the composition may really crystallise or unmix.", "cell": "Number 5 of 6. One cell's values scatter about the glass's.", "atoms_in_the_cell": {"O": 66, "Si": 11, "Sn": 5, "W": 7, "Zn": 13}, "structure": {"method": "A learned potential's quench, last relaxed in r²SCAN+rVV10 by our DFT code.", "cubic_cell_side_angstrom": 11.278, "positions_angstrom": {"O": [[2.9, 2.37, 7.22], [8.14, 1.43, 0.8], [0.34, 3.41, 11.11], [8.75, 2.87, 3.6], [3.14, 9.34, 6.2], [1.89, 7.48, 2.94], [9.42, 5.33, 9.14], [10.21, 6.5, 6.97], [6.99, 4.55, 4.83], [7.5, 9.12, 2.48], [9.06, 1.25, 5.75], [1.34, 7.01, 9.02], [4.02, 2.65, 4.96], [6.18, 3.87, 2.12], [1.33, 9.79, 8.14], [5.7, 1.32, 2.32], [8.59, 9.32, 6.59], [5.18, 7.13, 6.11], [3.97, 11.27, 4.77], [8.65, 4.67, 0.86], [2.07, 1.49, 3.47], [5.32, 2.37, 0.02], [9.05, 2.8, 9.65], [4.15, 8.71, 3.82], [1.15, 3.18, 5.33], [3.18, 8.9, 10.03], [1.35, 10.01, 4.22], [7.71, 6.79, 7.71], [11.04, 5.62, 1.26], [7.67, 7.58, 4.89], [9.09, 5.92, 3.16], [4.1, 6.47, 8.76], [9.75, 0.43, 8.48], [9.68, 7.96, 9.21], [0.76, 3.85, 8.07], [9.05, 3.7, 6.58], [6.93, 7.66, 10.99], [4.19, 7.56, 1.51], [1.51, 1.74, 9.45], [7.32, 0.11, 7.39], [4.81, 11.19, 8.55], [9.3, 10.26, 11.08], [10.74, 10.47, 6.29], [1.2, 3.67, 2.23], [10.01, 8.45, 3.86], [0.68, 8.19, 6.09], [5.02, 4.5, 6.91], [5.47, 10.06, 0.35], [1.57, 0.5, 6.18], [11.06, 10.23, 1.94], [11.0, 0.76, 11.12], [6.61, 1.97, 5.36], [1.99, 1.57, 0.82], [3.71, 3.09, 2.12], [2.19, 5.34, 0.36], [5.97, 2.25, 8.24], [3.18, 3.85, 9.28], [4.02, 6.02, 3.69], [2.48, 5.82, 6.45], [5.97, 8.53, 8.54], [5.84, 9.7, 5.62], [7.04, 0.4, 9.87], [6.71, 6.79, 2.49], [6.27, 4.94, 9.82], [0.51, 9.42, 10.88], [9.18, 7.43, 1.27]], "Si": [[6.2, 0.65, 8.49], [0.93, 1.9, 10.95], [2.1, 2.94, 8.5], [9.24, 6.74, 8.27], [5.17, 2.67, 1.58], [2.24, 2.44, 2.18], [4.33, 9.73, 5.08], [0.92, 4.58, 0.9], [10.8, 10.44, 0.43], [9.49, 5.85, 1.57], [3.48, 7.46, 2.98]], "Sn": [[5.97, 8.37, 1.26], [10.1, 3.7, 8.26], [5.81, 5.34, 3.41], [8.91, 0.9, 10.33], [6.76, 8.37, 6.74]], "W": [[1.53, 8.74, 9.52], [2.32, 1.94, 5.29], [1.37, 9.88, 5.94], [8.02, 3.05, 5.18], [9.13, 11.15, 6.88], [4.15, 6.0, 7.03], [8.42, 7.75, 3.28]], "Zn": [[5.14, 3.41, 9.66], [0.84, 6.48, 7.09], [4.9, 2.58, 6.71], [6.25, 6.79, 9.38], [6.34, 0.47, 0.57], [5.25, 1.16, 4.13], [5.02, 9.71, 9.73], [8.12, 3.03, 1.76], [7.97, 4.47, 10.34], [10.0, 8.15, 5.83], [0.59, 8.79, 2.83], [8.71, 8.35, 10.8], [2.8, 5.67, 9.96]]}}, "density": {"method": "The volume that VASP's r²SCAN+rVV10 gave after the learned potential's quench.", "known_error": "It was 4% from the measured density (root mean square) in 45 oxide glasses and dense films.", "g_per_cm3": 4.74}, "thermal_conductivity": {"method": "Calculated by the harmonic theory of Allen and Feldman, in r²SCAN+rVV10 without spin, by our plane-wave PAW DFT code. That relaxed the cell's atoms again at its volume, to 0.003 eV/Å, and found its force constants by perturbation theory, at 500 eV and Γ. They were interpolated to 4×4×4 wavevectors, with the long-ranged forces of the Born charges. A mode's diffusivity sums its couplings to the others by the heat flux, and we gave that sum's delta function a Gaussian's standard deviation of 1.1 meV, which is four spacings of the lower half of the modes. The modes have Bose–Einstein statistics, and the structure is frozen at every temperature. Anharmonicity, the long free paths of sound waves, any electrons' heat and a film's interfaces are left out.", "known_error": "It usually reads low, and it failed its check on films. For about 55 bulk oxide glasses at room temperature, it gave a median 0.8 of the measured value, and 0.65 to 1.1 for eight in ten. About a quarter of those were measured as diffusivities, which we multiplied by our own heat capacities. For 19 oxide and nitride films the median was 0.8 too, but that range was 0.5 to 1.6, and it predicted the changes between one laboratory's films no better than assuming none. In–Zn and In–Ga–Zn oxides read 0.45 to 0.75, and no oxide of Hf or Zr could be checked. Other temperatures are nearly unchecked, and the cold values can be much lower still, as Si₃N₄'s was at 100 K.", "at_300_k_w_per_m_k": 0.526, "along_x_y_and_z_at_300_k_w_per_m_k": [0.537, 0.492, 0.549], "by_temperature_w_per_m_k": {"100 K": 0.32, "150 K": 0.405, "200 K": 0.459, "250 K": 0.497, "300 K": 0.526, "400 K": 0.565, "500 K": 0.589, "600 K": 0.604}}, "dielectric_response": {"method": "Perturbation theory in r²SCAN+rVV10 by our DFT code, on a shifted 2×2×2 mesh, with the ions' part from the harmonic modes at Γ. One soft mode can dominate that part in a cell.", "known_error": "These weren't themselves checked against measurements. In 356 oxide cells both constants were a median 2% above those of a method in VASP, whose static constant erred by about 25% against measured oxides. That one was 1.6 to 1.8 times too high for five of nine films with much La or Zr, and only 0.4 to 0.6 of the four highest measured constants, those of Nb₂O₅, SrTa₂O₆, LaLuO₃ and a bismuth borate.", "electronic_dielectric_constant": 3.24, "static_dielectric_constant": 8.59, "mean_born_charges_e": {"O": -1.83, "Si": 3.31, "Sn": 3.96, "W": 5.18, "Zn": 2.16}}, "run_times": ["r²SCAN+rVV10 relaxation, perturbation theory with a field and Allen–Feldman sums in our DFT code (102 atoms): 650 s on 16 vCPUs (AMD EPYC)."]}